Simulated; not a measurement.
{"formula": "NpOF2", "space_group": "P4/mmm", "property": "a calculation that gave no result", "of": {"calculation": "relaxation and ground state"}, "method": {"name": "r²SCAN", "program": "dft"}, "structure": {"left_out_as_possibly_compressed": true, "relaxed_in": null, "starting_structure": "a calculated one from the Alexandria database"}, "notes_on_the_results": {"notes": ["The electrons settled in another state when the bands were calculated."]}, "run_times": {"relaxation_and_ground_state": ["The learned potential PET-OMat, first guess at the structure, which DFT may not use (4 atoms): 9 s on 4 vCPUs (AMD EPYC).", "r²SCAN single point, 26 runs: from 5 s (4 atoms, 200 k-points, light settings) to 90 s (8 atoms, 216 k-points, spin-polarised) on 4 vCPUs (Intel Xeon), summing to 14 min.", "r²SCAN relaxation, 3 runs (spin-polarised): from 88 s (4 atoms, 432 k-points, 4 steps) to 2.3 min (4 atoms, 200 k-points, 10 steps) on 4 vCPUs (Intel Xeon), summing to 5.4 min.", "r²SCAN relaxation, 5 runs (spin-polarised): from 33 s (4 atoms, 2,420 k-points, 4 steps) to 75 s (4 atoms, 2,420 k-points, 2 steps) on 16 vCPUs (Intel Xeon), summing to 4.1 min.", "r²SCAN single point with band energies, 4 runs (8 atoms, 4×4×4 k-mesh, bands at 59 k-points, spin-polarised): 20 to 29 s each on 4 vCPUs (Intel Xeon), summing to 1.7 min.", "r²SCAN single point with band energies (8 atoms, 4×4×4 k-mesh, bands at 59 k-points, spin-polarised): 9 s on 16 vCPUs (AMD EPYC).", "Together these used 2.5 vCPU-hours."]}}